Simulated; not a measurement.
{"formula": "K4SnO3", "space_group": "Pbca", "property": "band gap", "method": {"name": "HSE06, without phonons or spin–orbit coupling, but for the values that name the coupling", "program": "dft", "known_error": "In our tests on 31 oxides and halides of Zn, Cd, Ga, In, Ge, Sn or Sb, HSE06's gap was nearly always narrower than the measured one, by 0.55 eV on average."}, "notes": ["The change that spin–orbit coupling makes to the gap is from HSE06 made self-consistent with it."], "values": {"band_gap_eV": 3.03, "gap_type": "direct", "valence_top_at": "Γ", "conduction_bottom_at": "Γ", "least_direct_gap_eV": 3.03, "band_gap_with_spin_orbit_eV": 3.03, "least_direct_gap_with_spin_orbit_eV": 3.03}, "structure": {"cell": {"a": 6.475, "b": 11.212, "c": 18.892}, "sites": [["K", "8c", 0.0455, 0.1121, 0.2032], ["K", "8c", 0.1243, 0.6759, 0.6552], ["K", "8c", 0.2261, 0.1892, 0.4438], ["K", "8c", 0.2416, 0.0563, 0.0362], ["Sn", "8c", 0.1088, 0.5685, 0.8507], ["O", "8c", 0.041, 0.5928, 0.1559], ["O", "8c", 0.0439, 0.149, 0.5668], ["O", "8c", 0.1254, 0.0191, 0.9017]], "relaxed_in": "r²SCAN", "starting_structure": "a calculated one from the Materials Project"}, "ground_state": {"method": "r²SCAN", "program": "dft", "energy_above_hull_meV_per_atom": 0, "band_gap_eV": 2.57, "band_gap_with_spin_orbit_eV": 2.57, "magnetic_order": "none"}, "run_times": {"this_property": ["HSE06 single point with band energies (64 atoms, 4 k-points, bands at 6 k-points): 2.2 min on 32 vCPUs (AMD EPYC).", "HSE06 single point (64 atoms, 4 k-points): 27 s on 32 vCPUs (AMD EPYC).", "HSE06+SOC single point (64 atoms, 4 k-points): 2.5 min on 32 vCPUs (AMD EPYC).", "Together these used 2.8 vCPU-hours."]}}